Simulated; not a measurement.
{"formula": "Pd4In", "space_group": "C2/m", "property": "plasma frequency and Fermi velocity", "method": {"name": "r²SCAN", "program": "The DFT code and BoltzTraP2 26.3.1", "known_error": "In our tests on 28 metals, its plasma frequencies missed the measured ones by 13% in the median and were mostly too high, most of all in the magnets Fe and FeSn, at 1.7 and 2.6 times the measured."}, "notes": ["BoltzTraP2 interpolated the bands from 5597 irreducible k-points. The sums over the Fermi surface are at 300 K, without spin–orbit coupling. The plasma frequency is Drude's, unscreened. All electrons are taken to have one mean free path λ, which isn't calculated. Correlations that make electrons heavier are left out."], "values": {"plasma_frequency_eV": 4.69, "rms_fermi_velocity_1e5_m_per_s": 6.34, "resistivity_times_mean_free_path_1e-16_ohm_m2": 15.2, "lowest_plasma_frequency_eV": 4.07, "highest_plasma_frequency_eV": 5.39, "resistivity_times_mean_free_path_along_best_axis_1e-16_ohm_m2": 11.7, "resistivity_times_mean_free_path_along_worst_axis_1e-16_ohm_m2": 19.2}, "structure": {"cell": {"a": 7.468, "b": 4.681, "c": 4.926, "beta": 112.63}, "sites": [["Pd", "4i", 0.1989, 0, 0.5923], ["Pd", "4i", 0.3996, 0, 0.1998], ["In", "2a", 0, 0, 0]], "relaxed_in": "r²SCAN", "starting_structure": "a calculated one from the Alexandria database"}, "ground_state": {"method": "r²SCAN", "program": "dft", "energy_above_hull_meV_per_atom": 48, "magnetic_order": "none"}, "notes_on_the_results": {"notes": ["The plasma frequency is 5.39 eV at 8° from the normal to the ab plane, 4.52 along b and 4.07 at 8° from a, with a root mean square of 4.69. On their own k-mesh, these sums have 0.33 states per eV and atom at the Fermi level.", "The resistivity times λ is 11.7 × 10⁻¹⁶ Ω m² at 5° from c, 16.8 along b and 19.2 at 5° from the normal to the bc plane, with a harmonic mean of 15.2.", "The remaining notes are on the crystal's structure and ground state.", "The crystal lies 48 meV per atom above another structure of this formula, one from our own calculations in space group I4/m."]}, "run_times": {"this_property": ["r²SCAN single point with band energies, 4 runs (5 atoms, 567 k-points): from 18 s (bands at 270 k-points) to 24 s (bands at 320 k-points) on 4 vCPUs (AMD EPYC), summing to 85 s.", "r²SCAN single point with band energies, 7 runs (5 atoms, 567 k-points): from 8 s (bands at 688 k-points) to 15 s (bands at 1,400 k-points) on 16 vCPUs (AMD EPYC), summing to 84 s.", "BoltzTraP2, band interpolation and Boltzmann transport, 3 runs (5 atoms, 5 bands): from 13 s (270 irreducible k-points) to 23 s (1,969 irreducible k-points) on 4 vCPUs (Intel Xeon), summing to 50 s.", "BoltzTraP2, band interpolation and Boltzmann transport (5 atoms, 5 bands, 5,597 irreducible k-points): 3.0 min on 32 vCPUs (AMD EPYC).", "Together these used 2.1 vCPU-hours."]}}